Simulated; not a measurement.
{"formula": "YV2B6", "space_group": "P6/mmm", "property": "relaxed structure and formation energy", "method": {"name": "r²SCAN", "program": "dft", "known_error": "On magnetic metals in our tests, it missed measured formation enthalpies by 0.08 eV per atom and volumes by 2% on average. Its competing phases and elements may have used any of our builds. Put on one zero, their energies agreed within 0.13 meV per atom in nine of ten, but about one magnetic run in fifty ended in another state."}, "notes": ["A learned potential took the relaxation's first steps, and DFT finished it. No distortion of lower symmetry was looked for, except any that an order of spins or orbitals brings, so the crystal may be unstable against one.", "The hull is built from a list of measured and predicted phases of these elements, in the same method. Most of those were relaxed by a learned potential and then loosely by DFT, which in a few left the potential's cell as it was.", "In our tests the cohesive energies of 22 transition metals missed by 0.4 eV per atom on average, and a compound carries its elements' errors in proportion.", "The states at the Fermi level are averaged over about 0.1 eV.", "The formation energy is relative to hcp Y (ferromagnetic in r²SCAN, unlike the real metal; the moments lower that metal by about 40 meV per Y atom), bcc V and α-rhombohedral B.", "Our list of phases has no other structure of this formula, so none was compared."], "caution": "Some of these results are doubtful; see the notes after them.", "structure": {"cell": {"a": 5.329, "c": 3.423}, "sites": [["Y", "1a", 0, 0, 0], ["V", "2c", "1/3", "2/3", 0], ["B", "6k", 0.3418, 0, 0.5]], "relaxed_in": "r²SCAN", "before_relaxation": {"source": "a guess, made by putting other elements into a known structure and scaling its cell", "space_group": "P6/mmm", "cell": {"a": 5.379, "c": 3.266}, "sites": [["Y", "1a", 0, 0, 0], ["V", "2c", "1/3", "2/3", 0], ["B", "6k", 0.3376, 0, 0.5]]}}, "values": {"formation_energy_eV_per_atom": -0.61, "energy_above_hull_meV_per_atom": 172, "cohesive_energy_eV_per_atom": 6.23, "band_gap_eV": 0.0, "states_at_fermi_level_per_eV_per_atom": 0.27, "unenhanced_sommerfeld_coefficient_mJ_per_K2_per_mol_of_atoms": 0.65, "density_g_per_cm3": 5.04, "volume_Å3_per_atom": 9.35, "magnetic_order": "antiferromagnetic", "kind_of_order_is_decided_in_this_method": true, "net_moment_μB_per_formula_unit": 0.0, "dimensions_of_bonding": 3, "is_polar": false, "nearest_neighbours_Å": {"B–B": 1.69, "V–B": 2.45, "Y–B": 2.5}, "neighbours": {"Y": "12 B at 2.50 Å, 6 V at 3.08 Å and 2 Y at 3.42 Å", "V": "12 B at 2.45 Å, 3 Y at 3.08 Å and 3 V at 3.08 Å", "B": "3 B (1 at 1.69 and 2 at 1.82 Å), 4 V at 2.45 Å and 2 Y at 2.50 Å"}, "lowest_mixture_of_other_formulas": [{"formula": "V3B4", "space_group": "P-4m2", "share_of_atoms": 0.389, "formation_energy_eV_per_atom": -0.882, "structure_is_from": "our own calculations"}, {"formula": "YVB4", "space_group": "Pbam", "share_of_atoms": 0.333, "formation_energy_eV_per_atom": -0.767, "structure_is_from": "the Materials Project"}, {"formula": "YB4", "space_group": "P4/mbm", "share_of_atoms": 0.278, "formation_energy_eV_per_atom": -0.66, "structure_is_from": "the Materials Project"}], "energy_above_that_mixture_meV_per_atom": 172}, "notes_on_the_results": {"notes": ["Only some starts reach its moments, and DFT often gives such a metal moments that the real one lacks, so this one's may not be real.", "Its electrons could fill whole bands, but these overlap the next by at least 1.04 eV."]}, "run_times": {"relaxation_and_ground_state": ["The learned potential PET-OMat, first guess at the structure, which DFT may not use (9 atoms): 8 s on 4 vCPUs (AMD EPYC).", "r²SCAN single point, 19 runs: from 5 s (9 atoms, 539 k-points, light settings) to 17 s (18 atoms, 294 k-points, spin-polarised, light settings) on 4 vCPUs (AMD EPYC), summing to 3.0 min.", "r²SCAN single point, 7 runs (18 atoms, spin-polarised): from 7 s (240 k-points, light settings) to 12 s (264 k-points, light settings) on 16 vCPUs (AMD EPYC), summing to 66 s.", "r²SCAN relaxation (9 atoms, 539 k-points, 7 steps): 11 s on 4 vCPUs (AMD EPYC).", "r²SCAN relaxation, 7 runs: from 4 s (9 atoms, 1,296 k-points, 4 steps) to 12 s (9 atoms, 539 k-points, spin-polarised, 8 steps) on 16 vCPUs (AMD EPYC), summing to 62 s.", "r²SCAN relaxation, 3 runs (9 atoms): from 23 s (1,215 k-points, 3 steps) to 41 s (539 k-points, spin-polarised, 2 steps) on 16 vCPUs (AMD EPYC), summing to 98 s.", "r²SCAN single point, 3 runs (9 atoms, 1,215 k-points): from 9 s to 53 s (spin-polarised) on 16 vCPUs (AMD EPYC), summing to 1.7 min.", "r²SCAN single point with band energies (18 atoms, 648 k-points, bands at 132 k-points, spin-polarised): 14 s on 16 vCPUs (AMD EPYC).", "Together these used 1.7 vCPU-hours."]}}